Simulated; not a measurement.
{"film": "amorphous In–Ga–Zn oxide (In:Ga:Zn = 3:2:1)", "defect": "one added H", "method": "Plane-wave PAW DFT in VASP 6.6.1, with the potentials In_d, Ga_d_GW, Zn, O and H, at 450 eV, in a periodic amorphous cell of about 72 metal atoms, made self-consistent at the one k-point (¼, ¼, ¼). Each run begins with a rough one in PBEsol, which in a charged cell gives a BRMIX warning, as it starts from neutral atoms. Every run is a single point at a structure that r²SCAN relaxed in our DFT code, in a cell that a learned potential had quenched. A defect's structure is a minimum from a search about one site. It needn't be the lowest there, nor its charge the stable one. The cell has one defect for about 100 O, and a uniform background cancels any charge. Its O are matched to the perfect film's by the least movement, which also names any vacant site, and a distance from the defect is from the nearest of that site and its H. r²SCAN and LAK are meta-GGAs, and HSE06 is a screened hybrid. A quadrupole coupling, as NMR sees it, is C_Q = eQV_zz/h, where V_zz is the largest principal value in size of the electric field gradient at the nucleus, with the atoms at rest and no spin. η is that tensor's asymmetry, from 0 to 1, and near 1 the sign of C_Q means little. Q is 2.85783 for ²H, −25.58 for ¹⁷O, 772 for ¹¹⁵In, 107 for ⁷¹Ga and 122 for ⁶⁷Zn, in mb (Pyykkö, Mol. Phys. 116, 1328, 2018), the last good to 8%. The cores are frozen, so their polarisation is left out. The atoms described are any H, any hydroxyl's O, the nearest metal to any H on metal and, where electrons are trapped, the nearby metal or pair of metals whose spheres gain most s electrons in r²SCAN. Beside an H, those must also match the metals that hold the electrons in our DFT code. If that leaves no O or no metal, the most changed one is added, which is that within 4 Å whose 1s level the defect moves most, up or down. In, Ga and Zn count as bonded to O within 2.65, 2.35 and 2.5 Å, and to H within 2.45, 2.2 and 2.25, and H to O within 1.3.", "film's_making": "The film is modelled by 8 cubic, periodic and stoichiometric cells of 174 atoms, with no surface and no hydrogen of their own. A learned potential cooled each from a melt, at 10 K/ps from 1,900 to 700 K, at no pressure. r²SCAN relaxed the cells to zero pressure, though a cube keeps a shear stress of about 1 GPa, and aged them: it put a vacancy (neutral, and +2) or a proton at each O, or a hydride beside each metal atom, relaxed, undid that and relaxed again, and kept any form that was over 0.04 eV lower with no O–O or metal–metal bond. A wider search can still find lower ones. A sputtered or ALD film isn't made so, and its structure may differ.", "known_errors": "Against PySCF's r²SCAN with all electrons in 11 small molecules, the gradients at In, Ga and Zn were on average 10 to 12% too small with the usual potentials, and 2 to 4% with semicore ones, which free the next s and p shells. With either they were about 4% too small at O, and 3% too large at H. In four cells of amorphous InGaZnO₄, semicore potentials raised In's by 10%, Ga's by 9% and Zn's by 4%. No value here is corrected for that. In five defects' cells with the usual potentials, a cutoff of 600 eV or four k-points moved an element's in r²SCAN by under 1% on average. No larger cell was tried, and no second code has repeated a film.", "lab_check": "Against seven measured couplings of Zn, Ga and O in crystalline oxides and hydroxides, r²SCAN's median miss was 20%, which misses our bar of 15%, LAK's 20% and HSE06's 18%. r²SCAN's were 20 to 26% too small at three Ga, 43% at the one Zn, and up to 17% too large at three O. With semicore potentials, which we tried afterwards, its median miss was 18%. We found none at In or H, or in a film.", "series": "Quadrupole couplings: added H atoms in amorphous In–Ga–Zn oxide (In:Ga:Zn = 3:2:1)", "cell": {"name": "cell 5, site 109", "atoms_with_no_defect": "In36 Ga24 Zn12 O102", "side_Å": 12.98, "film's_density_g/cm³": 6.15}, "charge": "+1", "hydrogen_is": "a hydroxyl", "atoms_within_4_Å_of_the_defect_or_described_below,_by_their_numbers_in_this_cell,_xyz_in_Å": "H 174: 0.00 0.00 0.00; O 124: -0.81 0.47 0.35; O 74: 1.34 -0.53 -0.92; In 26: -1.30 1.26 -1.65; In 7: -0.10 1.20 2.30; O 166: 0.65 2.16 -1.49; O 152: 0.20 -0.85 2.79; O 159: -1.40 -0.59 -2.52; Ga 45: 2.24 0.89 -1.85; In 11: 0.49 -1.51 -2.68; O 109: 1.43 2.53 1.54; In 13: -1.89 -1.34 2.36; O 158: -0.65 -2.97 -1.41; Ga 39: 0.87 3.31 -0.07; Zn 69: 0.09 -3.41 0.44; Zn 66: 1.95 -1.70 2.31; In 29: 2.90 -1.95 -0.68; O 138: 1.88 -2.96 0.91; O 141: -2.16 0.72 2.88; O 130: 1.24 0.46 -3.44; O 86: -3.36 -1.77 -0.45; O 128: -1.52 -3.25 1.53; O 102: 3.50 1.76 -0.70", "nuclei": [{"nucleus": "²H of atom 174", "is": "a hydroxyl's H", "neighbours_(and_how_many_O_each_metal_has)": "nearest O at 1.002 and 1.71 Å; its O has In at 2.20 Å (6 O), In at 2.21 Å (5 O)", "C_Q_MHz": {"r²SCAN": 0.191, "LAK": 0.189, "HSE06": 0.192}, "η": {"r²SCAN": 0.12, "LAK": 0.13, "HSE06": 0.12}}, {"nucleus": "¹⁷O of atom 124", "is": "a hydroxyl's O", "neighbours_(and_how_many_O_each_metal_has)": "In at 2.20 Å (6 O), In at 2.21 Å (5 O); H at 1.002 Å", "from_the_defect_Å": 1.0, "in_the_perfect_film": "In at 2.05 Å (4 O), In at 2.11 Å (6 O), In at 2.28 Å (6 O)", "moved_from_there_Å": 0.79, "in_the_perfect_film_in_r²SCAN": {"C_Q_MHz": 4.94, "η": 0.6}, "C_Q_MHz": {"r²SCAN": 4.88, "LAK": 4.77, "HSE06": 5.06}, "η": {"r²SCAN": 0.6, "LAK": 0.77, "HSE06": 0.54}}, {"nucleus": "¹¹⁵In of atom 13", "is": "the most changed metal within 4 Å", "neighbours": "O at 2.12, 2.12, 2.14, 2.18 and 2.19 Å; nearest metal In at 3.10 Å", "from_the_defect_Å": 3.3, "in_the_perfect_film": "O at 2.11, 2.16, 2.20, 2.26, 2.27 and 2.28 Å; nearest metal In at 3.00 Å", "moved_from_there_Å": 0.16, "in_the_perfect_film_in_r²SCAN": {"C_Q_MHz": 174, "η": 0.68}, "C_Q_MHz": {"r²SCAN": 266, "LAK": 262, "HSE06": 280}, "η": {"r²SCAN": 0.02, "LAK": 0.02, "HSE06": 0.01}}], "other_atoms_within_4_Å": {"columns": "the atom (and its neighbours), its distance from the defect in Å, C_Q in MHz in the perfect film in r²SCAN, the same here in r²SCAN, LAK and HSE06, and η here in r²SCAN", "rows": ["O 74 (In2Ga) 1.71 2.23 1.54 1.38 1.60 0.69", "In 26 (5 O, was 4 O) 2.45 262 -313 -312 -329 0.74", "In 7 (6 O) 2.60 219 -170 -169 -180 0.43", "O 166 (In2Ga2) 2.71 3.57 3.72 3.56 3.83 0.73", "O 152 (In3Zn) 2.92 -1.80 1.74 1.60 1.88 0.88", "O 159 (In3) 2.94 4.77 4.51 4.21 4.72 0.23", "Ga 45 (6 O) 3.04 16.0 -17.2 -17.4 -17.7 0.89", "In 11 (6 O) 3.12 129 153 152 159 0.37", "O 109 (InGa2Zn) 3.29 3.71 3.78 3.52 3.95 0.39", "O 158 (In2GaZn) 3.35 -2.88 -2.97 -2.86 -3.04 0.51", "Ga 39 (4 O) 3.43 9.9 10.2 10.3 10.8 0.09", "Zn 69 (4 O) 3.44 -18.5 -18.0 -18.3 -18.8 0.85", "Zn 66 (4 O) 3.47 -22.6 -22.4 -22.7 -23.5 0.30", "In 29 (6 O) 3.56 -222 -207 -206 -218 0.23", "O 138 (In2Zn2) 3.62 -1.49 1.49 1.44 -1.48 1.00", "O 141 (In2Ga, was In2GaZn) 3.67 -3.47 -4.50 -4.22 -4.69 0.47", "O 130 (In3Ga) 3.69 2.70 2.45 2.27 2.61 0.76", "O 86 (InGaZn) 3.82 3.91 3.69 3.39 3.88 0.87", "O 128 (InGaZn) 3.90 4.47 4.39 4.15 4.58 0.62", "O 102 (In2GaZn) 3.98 2.80 2.89 2.79 2.97 0.45"]}, "run_times": ["r²SCAN ground state, with core levels and field gradients, in VASP, 2 runs (174 to 175 atoms): 596 to 797 s each on 16 vCPUs (Intel Xeon).", "LAK ground state, with core levels and field gradients, in VASP (175 atoms): 1,257 s on 16 vCPUs (AMD EPYC).", "HSE06 ground state, with core levels and field gradients, in VASP (175 atoms): 3,388 s on 16 vCPUs (AMD EPYC)."]}